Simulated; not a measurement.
{"formula": "BiCuNiS3", "space_group": "P2_12_12_1", "property": "orbital make-up of the electronic states", "method": {"name": "r²SCAN, with Löwdin's projections of the states", "program": "our DFT code", "known_error": "In our tests on 61 crystals, our DFT code and VASP agreed within 0.05 eV on a centre and 1 point on a share nine times in ten, but another choice of orbitals often changes a share by 10 to 60% of itself, and typically moves a centre by 0.1 eV, or by 0.3 for an early metal's d and 0.7 for a metal's p."}, "notes": ["Our DFT code projects the states on free atoms' orbitals, made orthogonal by Löwdin's method, and our own script averages over energy, so counts and shares are approximate.", "A shell's centre is the mean energy of the middle 80% of its filled states, over all its element's atoms, and its marks are the means around their 10% and 90% points. Its count includes its share of the bonds, so a formally empty shell has one too.", "Energies are from the valence-band top, and states are counted down to −12 eV, or −17 for Bi 6s, Bi 6p and S 3p. A shell may have gaps between its marks, so its centre is a mean and needn't be a level. Weight in a distant band can pull a mark far out, and the centre too.", "The shares of the highest filled and the lowest empty state are means over any states that are degenerate with them. Those within 0.3 eV can differ, since a flatter band nearby can outweigh that state.", "The rest of the states lies in shells that aren't named, such as most elements' outer s, or in no orbital, as between the atoms. Most metals' empty p shells aren't projected on, so their neighbours' counts and shares take in part of that weight.", "These states are calculated without spin–orbit coupling, which would split Bi 6p.", "The remaining notes are on the crystal's structure and ground state.", "r²SCAN puts Cu's and Ag's filled d levels too high, so such a compound's gap is typically 0.6 to 1.1 eV too narrow, and can close."], "caution": "The crystal's structure or ground state is in some doubt; see the notes after the results.", "values": {"filled_shells": {"Bi 6s": {"electrons_per_atom": 1.9, "centre_eV": -10.81, "lower_mark_eV": -14.6, "upper_mark_eV": -5.1}, "Bi 6p": {"electrons_per_atom": 2.4, "centre_eV": null, "lower_mark_eV": null, "upper_mark_eV": -1.3}, "Cu 3d": {"electrons_per_atom": 9.7, "centre_eV": -2.13, "lower_mark_eV": -4.1, "upper_mark_eV": -0.7}, "Ni 3d": {"electrons_per_atom": 8.7, "centre_eV": -1.91, "lower_mark_eV": -4.3, "upper_mark_eV": -0.8}, "S 3p": {"electrons_per_atom": 4.7, "centre_eV": -3.86, "lower_mark_eV": -6.0, "upper_mark_eV": -0.9}}, "shares_within_0.3_eV_of_the_valence_band_top_percent": {"S 3p": 43, "Cu 3d": 31, "Ni 3d": 18, "Bi 6p": 3, "Bi 6s": 1, "the rest": 4}, "shares_within_0.3_eV_of_the_conduction_band_bottom_percent": {"Ni 3d": 34, "S 3p": 34, "Bi 6p": 15, "Cu 3d": 6, "the rest": 11}, "shares_of_the_highest_filled_state_percent": {"S 3p": 47, "Cu 3d": 32, "Ni 3d": 17, "Bi 6p": 1, "the rest": 3}, "shares_of_the_lowest_empty_state_percent": {"Ni 3d": 37, "S 3p": 22, "Bi 6p": 20, "Cu 3d": 4, "the rest": 16}}, "structure": {"cell": {"a": 4.906, "b": 7.554, "c": 12.365}, "sites": [["Bi", "4a", 0.0765, 0.1217, 0.1333], ["Cu", "4a", 0.0185, 0.1205, 0.4371], ["Ni", "4a", 0.0046, 0.6302, 0.7494], ["S", "4a", 0.2147, 0.3791, 0.7035], ["S", "4a", 0.222, 0.6348, 0.9069], ["S", "4a", 0.2236, 0.1242, 0.9067]], "relaxed_in": "r²SCAN", "starting_structure": "a calculated one from the Open Quantum Materials Database"}, "ground_state": {"method": "r²SCAN", "program": "our DFT code", "energy_above_hull_meV_per_atom": 0, "magnetic_order": "none"}, "notes_on_the_results": {"notes": ["Part of Bi 6p lies far down, among the s bands, which pull its lower mark down to −11.1 eV, and can pull its centre too, which comes out at −4.27 eV, so neither is given as a value.", "The remaining notes are on the crystal's structure and ground state.", "The ground state's band edges weren't searched for again with spin–orbit coupling, so its gap with that may be too wide."]}, "run_times": {"this_property": ["Our DFT code, r²SCAN single point with density of states (24 atoms, 72 k-points, 480-point k-mesh for the density of states): 2.0 min on 16 vCPUs (AMD EPYC)."]}}